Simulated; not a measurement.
{"formula": "Bi", "space_group": "R-3m", "property": "relaxed structure and ground state", "method": {"name": "BEEF-vdW", "program": "VASP 6.6.1", "in_general": "The crystal is relaxed with density functional theory in VASP, a plane-wave PAW code, using BEEF-vdW, a nonlocal van der Waals functional that was trained on molecules, solids and surfaces, with spin. DFT starts from a learned potential's guess (PET-MAD or PET-OMat) where that lies near the starting structure, and from the starting structure too where the guess goes far. A few collinear magnetic orders are tried wherever a moment survives, and the relaxation keeps the starting symmetry unless such an order lowers it. All this is at 0 K, for perfectly ordered crystals, without zero-point energy, spin–orbit coupling or a Hubbard U. VASP gives the energies, forces and stresses, and our own optimiser moves the atoms and the cell, with the stress corrected for the finite cutoff."}, "values": {"volume_Å3_per_atom": 38.87, "density_g_per_cm3": 8.93, "formation_energy_eV_per_atom": 0.0, "band_gap_eV": 0.0, "magnetic_order": "none"}, "structure": {"cell": {"a": 4.624, "c": 12.593}, "sites": [["Bi", "6c", 0, 0, 0.2313]], "relaxed_in": "BEEF-vdW", "starting_structure": "a measured one from the Crystallography Open Database", "before_relaxation": {"space_group": "R-3m", "cell": {"a": 4.546, "c": 11.862}, "sites": [["Bi", "6c", 0, 0, 0.2339]]}}, "measured": ["Measured at 298 K: a = 4.546 Å and c = 11.862 Å (Schiferl and Barrett, Journal of Applied Crystallography, 1969; COD 9009658). The relaxed volume is 9.8% larger. In the measured cell, the relaxed fractional coordinates put every atom within 0.04 Å of its measured place."], "notes_on_the_results": {"notes": ["Relaxed Bi: space group R-3m, 2 atoms in the primitive cell, 38.87 Å³ per atom, 8.93 g/cm³", "Neighbours: Bi has 6 Bi (3 at 3.13 and 3 at 3.71 Å) [octahedron, uneven bonds, angles 77 to 95°].", "The strongest bonds, judged by their lengths, form layers, and the shortest contact between those is Bi–Bi at 3.71 Å.", "Formation energy: 0.000 eV per atom, from rhombohedral Bi (space group R-3m).", "Magnetism: no moments survive from a start with parallel spins.", "Band gap (BEEF-vdW): none, as the valence and conduction bands overlap, by at least 0.29 eV. The density of states at the Fermi level, averaged over about 0.1 eV, is 0.10 per eV per atom."]}, "run_times": {"this_calculation": ["VASP, BEEF-vdW single point (2 atoms, 4×4×4 k-mesh, spin-polarised, light settings): 12 s on 16 vCPUs (AMD EPYC).", "The learned potential PET-OMat, finite-difference Hessian to precondition DFT's relaxation, 2 runs (2 atoms): 9 to 10 s each on 4 vCPUs (Intel Xeon).", "VASP, BEEF-vdW relaxation, 2 runs (2 atoms, 4 steps): 50 s (5×5×5 k-mesh) and 67 s (320 k-points) on 16 vCPUs.", "VASP, BEEF-vdW single point with band energies (2 atoms, 320 k-points, bands at 894 k-points): 1.8 min on 16 vCPUs (Intel Xeon).", "Together these used 64 vCPU-minutes."]}}